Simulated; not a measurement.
{"formula": "Sc3Np(BO3)4", "space_group": "C2", "property": "effective masses", "method": {"name": "r²SCAN without spin–orbit coupling or phonons, as the bare bands' conductivity masses, averaged over each edge's carriers at 300 K", "program": "The DFT code and BoltzTraP2 26.3.1"}, "notes": ["A carrier's mass is the harmonic mean over directions.", "The distance to the next band is the least at one k-point, among the states within 0.1 eV of the edge.", "A density-of-states mass is that of one band with both spins which would hold as many carriers.", "The moments are held in their order, which a real crystal may have lost at 300 K. Another order, even of nearly the same energy, can halve or double a heavy mass.", "Values are capped at 50 mₑ. A heavier mass is only rough, and the interpolation's noise can make it far too light.", "In reality an actinide's 5f bands are much changed by spin–orbit coupling and by correlation, which are left out, so the figures for any edge that is made of them are only a rough guide.", "Coordinates of k are in the reciprocal axes of the conventional cell.", "The remaining notes are on the crystal's structure and ground state.", "A partly filled 5f shell has several states in r²SCAN, and a calculation can end in one that is up to 0.1 eV per atom above the lowest, with another gap and another ranking of the magnetic orders. An order of the 5f electrons can distort a crystal far more here than it really does: in our tests it strained a cubic one by 3.5%.", "The ground state's moments on neptunium are the spins alone, without the orbital moments that spin–orbit coupling brings. The real moments on neptunium, and their order, may be quite different, or they may vanish.", "r²SCAN puts the filled 5f levels of neptunium too high and the empty ones too low, so the real gap may be much wider than r²SCAN's, as it was by 1.5 to 2 eV in our tests of three dioxides.", "With spin–orbit coupling a gap in r²SCAN is usually too narrow, so it needn't be nearer the real one than the gap without.", "r²SCAN can choose the wrong magnetic order, or give one to a crystal that really has none."], "caution": "Some of these results are doubtful; see the notes after them.", "values": {"electron_mass_mₑ": 46, "electron_masses_by_direction_mₑ": {"at 2° from c": 22, "at 2° from the normal to the bc plane": "over 50", "along b": "over 50"}, "electron_density_of_states_mass_mₑ": 20, "effective_density_of_conduction_states_at_300_K_per_cm3": 2.2e+21, "conduction_bottom_at": "zone-boundary point k = (0.5, 0.5, −0.5)", "distance_to_the_next_conduction_band_of_its_spin_eV": 0.0, "distance_to_the_conduction_bottom_of_the_other_spin_eV": 0.48, "hole_mass_mₑ": 37, "hole_masses_by_direction_mₑ": {"at 2° from c": 13, "along b": "over 50", "at 2° from the normal to the bc plane": "over 50"}, "hole_density_of_states_mass_mₑ": 19, "effective_density_of_valence_states_at_300_K_per_cm3": 2.1e+21, "valence_top_at": "zone-boundary point k = (0, 1, 0.5)", "distance_to_the_next_valence_band_of_its_spin_eV": 0.01, "distance_to_the_valence_top_of_the_other_spin_eV": 2.51}, "structure": {"cell": {"a": 7.646, "b": 9.895, "c": 6.266, "beta": 111.34}, "sites": [["Sc", "2a", 0, 0, 0], ["Sc", "4c", 0.2278, 0.3184, 0.5538], ["Np", "2a", 0, 0.5339, 0], ["B", "2b", 0, 0.0459, 0.5], ["B", "2b", 0, 0.5949, 0.5], ["B", "4c", 0.2249, 0.2702, 0.051], ["O", "2b", 0, 0.1851, 0.5], ["O", "2b", 0, 0.4556, 0.5], ["O", "4c", 0.0691, 0.9758, 0.3574], ["O", "4c", 0.0817, 0.6608, 0.3667], ["O", "4c", 0.1692, 0.3365, 0.2079], ["O", "4c", 0.2129, 0.8487, 0.0886], ["O", "4c", 0.2153, 0.1328, 0.0235]], "relaxed_in": "r²SCAN", "starting_structure": "a calculated one from the Alexandria database"}, "ground_state": {"method": "r²SCAN", "program": "dft", "energy_above_hull_meV_per_atom": 0, "magnetic_order": "ferromagnetic", "kind_of_order_is_decided_in_this_method": false}, "notes_on_the_results": {"notes": ["Electrons, whose edge lies at the zone-boundary point k = (0.5, 0.5, −0.5): 21.7 mₑ at 2° from c, 71 at 2° from the normal to the bc plane and 200 along b, with a harmonic mean of 46.0. Their density-of-states mass, that of one band with both spins which would hold as many carriers as all their valleys do, is 19.8 mₑ. At the edge's own wavevector, the next band of its spin lies 0.11 eV higher. Among the states within 0.1 eV of the edge, that vertical distance falls to zero. The other spin's edge lies about 0.48 eV higher.", "The valence band comes within 0.02 eV of its top at the zone-boundary point k = (0.5, 0.5, −0.5) too.", "Holes, whose edge lies at the zone-boundary point k = (0, 1, 0.5): 13.3 mₑ at 2° from c, 300 along b and 340 at 2° from the normal to the bc plane, with a harmonic mean of 36.7. Their band comes within 0.02 eV of that edge at the zone-boundary point k = (0.5, 0.5, −0.5), where the gap counts as direct. Their density-of-states mass, that of one band with both spins which would hold as many carriers as all their valleys do, is 19.0 mₑ. At the edge's own wavevector, the next band of its spin lies 0.10 eV lower. Among the states within 0.1 eV of the edge, that vertical distance falls to about 0.01 eV. The other spin's edge lies about 2.51 eV lower.", "HSE06 puts the conduction bottom near k = (0, 0.57, 0.5), so the electrons' masses may differ from these.", "HSE06 puts the valence top near k = (0, 0.57, 0.5), so the holes' masses may differ from these.", "The gap of these bands, 2.01 eV, is well under HSE06's, 3.94, so their edges may be other states than the real ones, or have other shapes.", "The remaining notes are on the crystal's structure and ground state.", "The crystal's relaxation began in space group R32 with 20 atoms in the primitive cell, and didn't keep that symmetry.", "The magnetic order is undecided, since the lowest states are too close to rank with confidence.", "The gap depends on the order: in r²SCAN and on the same k-points, another state, with opposed spins and no net moment, has a gap that is 0.05 eV wider."], "on_the_method": {"known_error": "We have no test on magnets or on bands as narrow as its electrons' and holes', whose masses depend strongly on the functional, and whose real carriers often hop as small polarons."}}, "run_times": {"this_property": ["r²SCAN single point with band energies, 5 runs (20 atoms, 200 k-points, spin-polarised): from 75 s (bands at 2 k-points) to 3.2 min (bands at 320 k-points) on 16 vCPUs, summing to 11 min.", "BoltzTraP2, band interpolation and Boltzmann transport (20 atoms, 9 bands, 88 irreducible k-points): 7 s on 4 vCPUs (AMD EPYC).", "Together these used 2.9 vCPU-hours."]}}